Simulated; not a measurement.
{"formula": "Sc4MgRh2Pd", "space_group": "R-3m", "property": "electric field gradients and quadrupole couplings", "method": {"name": "r²SCAN", "program": "our DFT code", "known_error": "In our tests on 74 crystals, 83 quadrupole couplings of various elements lay typically 10% from the measured ones, and within 25% four times in five, though small ones can be far off."}, "notes": ["The gradients are for atoms at rest. Vzz is the tensor's principal value of largest size. A coupling is the size of eQVzz/h, for the isotope's tabulated quadrupole moment Q (Stone, IAEA, INDC(NDS)-0833, 2021). A site's number counts its element's sites in the structure's order.", "The gradient at Pd is what is left of large parts that cancel. In our repeats of gradients over 0.3 × 10²¹ V/m² that passed our other checks, our DFT code's and VASP's sizes differed by over a quarter at 3 of 36 sites of Pd and 12 of 55 of Pt."], "caution": "Some of these results are doubtful; see the notes after them.", "structure": {"cell": {"a": 4.662, "c": 22.959}, "sites": [["Sc", "6c", 0, 0, 0.129], ["Sc", "6c", 0, 0, 0.3797], ["Mg", "3a", 0, 0, 0], ["Rh", "6c", 0, 0, 0.2521], ["Pd", "3b", 0, 0, 0.5]], "relaxed_in": "r²SCAN", "starting_structure": "a calculated one from the Alexandria database"}, "values": {"sites": {"Sc1": {"Vzz_1e21_V_per_m2": 1.06, "asymmetry": 0.0, "Vzz_axis": "along c (along its bonds to Mg and Rh)", "isotope": "45Sc", "quadrupole_coupling_size_MHz": 5.65, "highest_NQR_line_MHz": 1.21}, "Sc2": {"Vzz_1e21_V_per_m2": -1.14, "asymmetry": 0.0, "Vzz_axis": "along c (along its bonds to Pd and Rh)", "isotope": "45Sc", "quadrupole_coupling_size_MHz": 6.08, "highest_NQR_line_MHz": 1.3}, "Mg": {"Vzz_1e21_V_per_m2": -0.35, "asymmetry": 0.0, "isotope": "25Mg", "quadrupole_coupling_size_MHz": 1.67, "highest_NQR_line_MHz": 0.5}, "Rh": {"Vzz_1e21_V_per_m2": -0.46, "asymmetry": 0.0}, "Pd": {"Vzz_1e21_V_per_m2": 1.55, "asymmetry": 0.0, "isotope": "105Pd", "quadrupole_coupling_size_MHz": 24.7, "highest_NQR_line_MHz": 7.42}}}, "ground_state": {"method": "r²SCAN", "program": "our DFT code", "energy_above_hull_meV_per_atom": 50, "magnetic_order": "none"}, "notes_on_the_results": {"notes": ["At Mg, Rh and Pd, a coarser mesh of k-points may change the gradient by up to a quarter, or by 0.04 × 10²¹ V/m² where it is small."]}, "run_times": {"this_property": ["Our DFT code, r²SCAN single point with electric field gradients (8 atoms, 2,916 k-points): 14 s on 16 vCPUs (AMD EPYC).", "Our DFT code, r²SCAN single point with electric field gradients (8 atoms, 1,372 k-points): 25 s on 4 vCPUs (AMD EPYC).", "Together these used 5.4 vCPU-minutes."]}}